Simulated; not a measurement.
{"material": "I4₁md NbAs(001) on Im-3m V(100)", "family": "joints between two conductors", "design": {"substrate": "V", "film": "NbAs", "fit": 1}, "method": "One abrupt interface between two stoichiometric slabs in vacuum, at 0 K, with the film strained to the substrate. Indices are on the axes of each space group's standard setting. Each crystal was relaxed beforehand in r²SCAN+rVV10 in VASP. The learned potential PET-MAD ranked its faces and endings, and with D3 chose the arrangement, and but for magnetic metals and some other magnets set the film's thinning and inner displacements and each slab's far face, which DFT holds as they are. On earlier builds of our DFT code (PAW, 480 eV, dipole correction), r²SCAN+rVV10 first relaxed up to 6 Å on each side of the interface, and the same atoms of each slab alone, for up to three pairs of endings. The reported pair is the one that then had the highest work of separation less the cost of its two cuts, which is the potential's less what the bare slabs gain in DFT. The (001) of NbAs is cut with its metal outermost. Wherever its bare slab's outer plane isn't yet wholly of As, the method starts that slab again with its outer bilayer slid and turned over, so that each Nb lies over an atom of As in the next bilayer, and each As over one of Nb. The film is then joined to the substrate again. PET-MAD, with D3, tries 48 placings of the two relaxed slabs as rigid bodies, and r²SCAN+rVV10 relaxes the best. That cell ends 0.35 J/m² below the first, so it's reported, and its positions from the learned potential are that placing's. In the reported joined cell, NbAs's outer plane is wholly of As. The other bare slab is the search's own, and may not be its lowest.", "check_against_measurements": {"summary": "The works were compared with published values for 30 pairs. The 6 pairs of solid elements, whose values rest on estimated surface energies, were 0.27 J/m² off (root mean square), but the 24 of a metal on a carbide, nitride or boride, mostly measured as liquid drops and then raised by 28% (the median by which the solid metals' calculated surface energies exceed their liquids' measured surface tensions), were 1.3 J/m² too high on average, and their differences hardly beat predicting none (1.15 against 1.26 J/m²). The work functions of 41 faces, nearly all of elements, were 0.31 eV off, and 0.11 eV too low on average. Works between other compounds, and the distance, are unchecked. About a fifth of the library was added after this comparison: most of its magnets, ordered alloys and semimetals, every crystal of over 24 atoms, and those with Pr, Nd or a noble gas.", "properties": {"work of separation": {"bar": "missed, with an error in a change of 1.18 J/m², against a bar of 0.45 and 1.44 for predicting no change", "least_change_taken_as_resolved": "1.45 J/m²"}, "contact potential": {"bar": "missed, with an error in a change of 0.41 eV, against a bar of 0.30 and 0.82 for predicting no change", "least_change_taken_as_resolved": "0.45 eV"}}}, "warnings": ["V is taken to have no magnetic order, and so has no spin here, whether or not r²SCAN would give it a moment.", "Nothing tests how far the two crystals would react in time, or whether this interface could be grown. Other faces, endings or oxygen contents can give very different values."], "caution": "Some of these results are doubtful; see the notes after them.", "substrate": {"formula": "V", "space_group": "Im-3m", "lattice_lengths_A": [2.979, 2.979, 2.979], "face": "(100)", "cells_in_the_ending": 1, "outer_planes_before_relaxing": "V, V at 1.5 Å, V at 3.0 Å", "bare_work_function_eV": 3.84}, "film": {"formula": "NbAs", "space_group": "I4_1md", "lattice_lengths_A": [3.454, 3.454, 11.718], "face": "(001)", "cells_in_the_ending": 1, "outer_planes_before_relaxing": "Nb, As at 1.0 Å, Nb at 2.9 Å", "on_the_relaxed_bare_face": "each element's outermost atom lies at a depth of 0.0 Å for As and 1.1 Å for Nb", "note": "The lattice lengths are the unstrained crystal's, and the bare levels the strained film's.", "bare_work_function_eV": 4.44}, "fit": "4 cells of NbAs(001) on 5 of V(100), with [100] along [02-1], in 44.4 Å² and 72 atoms; the film is strained by −3.6% and −3.6% in the plane and +4.0% along its normal", "values": {"work_of_separation_J_per_m2": 3.08, "shortest_distance_across_A": 2.37, "contact_potential_eV": 0.61}, "standard_errors": {}, "definitions": {"work_of_separation_J_per_m2": "The energy to part the interface into two relaxed slabs, with the film still strained.", "shortest_distance_across_A": "The shortest distance between an atom of the substrate and one of the film.", "contact_potential_eV": "The film's work function less the substrate's, on the bare faces that join."}, "search": ["the learned potential PET-MAD, with D3's dispersion, relaxed 32 placings, and has a work of separation of 5.21 J/m² for the first joined cell, against its own bare slabs", "NbAs ends, before relaxing and in one cell of its face, in Nb, As at 1.0 Å, Nb at 2.9 Å"], "other_endings": [], "bonding": "shortest distance across 2.37 Å (As–V, the film's atom first); contacts within 1.17 times their covalent radii and 0.7 Å of both atoms' shortest: As–V 36.1 per nm² at 2.37–2.83 Å, Nb–V 2.3 per nm² at 2.85 Å", "structure": {"cell_A": [[2.979, 5.958, 0.0], [-5.958, 2.979, 0.0], [0.0, 0.0, 35.84]], "symbols": "V V V V V V V V V V V V V V V V V V V V V V V V V V V V V V V V V V V V V V V V As Nb As Nb As Nb As Nb As Nb As Nb As Nb As Nb As Nb As Nb As Nb As Nb As Nb As Nb As Nb As Nb", "substrate_atoms": 40, "positions_from_the_learned_potential_A": [[-1.49, 4.46, 6.82], [-2.98, 5.95, 8.16], [-1.49, 4.47, 9.66], [-2.98, 2.98, 11.18], [-1.49, 4.47, 12.63], [-2.98, 2.98, 14.15], [-1.49, 4.47, 15.64], [-2.98, 2.98, 16.93], [-1.49, 7.44, 6.82], [-2.98, 8.93, 8.16], [-1.49, 7.44, 9.66], [-2.98, 5.96, 11.18], [-1.49, 7.45, 12.63], [-2.98, 5.96, 14.15], [-1.49, 7.45, 15.64], [-2.98, 5.96, 16.93], [-4.47, 4.46, 6.82], [-0.0, 2.97, 8.16], [-4.47, 4.47, 9.66], [-2.98, 8.94, 11.18], [-4.47, 4.47, 12.63], [-0.0, 0.0, 14.15], [-4.47, 4.47, 15.64], [2.97, 5.96, 16.93], [1.49, 4.46, 6.82], [-0.0, 5.95, 8.16], [1.49, 4.47, 9.66], [-0.0, 2.98, 11.18], [1.49, 4.47, 12.63], [-0.0, 2.98, 14.15], [1.49, 4.47, 15.64], [-0.0, 2.98, 16.93], [-1.49, 1.48, 6.82], [-2.98, 2.97, 8.16], [-1.49, 1.49, 9.66], [-0.0, 5.96, 11.18], [-1.49, 1.49, 12.63], [-0.0, 5.96, 14.15], [-1.49, 1.49, 15.64], [-0.0, 5.96, 16.93], [-3.74, 2.24, 29.02], [-2.99, 7.45, 27.99], [-5.22, 2.98, 25.99], [-1.5, 6.7, 24.95], [-2.99, 7.45, 22.98], [-3.73, 2.23, 21.92], [-0.75, 0.75, 19.06], [-2.99, 7.45, 20.16], [-2.25, 5.22, 29.02], [-4.48, 4.47, 27.99], [-3.73, 5.96, 25.99], [-2.99, 3.72, 24.95], [-4.48, 4.47, 22.98], [-2.24, 5.21, 21.92], [-3.73, 2.23, 19.06], [-0.01, 5.96, 20.16], [-0.76, 0.75, 29.02], [-0.01, 5.96, 27.99], [-2.24, 1.49, 25.99], [1.48, 5.21, 24.95], [-0.01, 5.96, 22.98], [-0.75, 0.75, 21.92], [-2.24, 5.21, 19.06], [-1.5, 2.98, 20.16], [0.73, 3.73, 29.02], [-1.5, 2.98, 27.99], [-0.75, 4.47, 25.99], [-0.01, 2.23, 24.95], [-1.5, 2.98, 22.98], [0.74, 3.72, 21.92], [0.74, 3.72, 19.06], [-4.48, 4.47, 20.16]], "relaxed_positions_A": [[-1.49, 4.46, 6.82], [-2.98, 5.95, 8.16], [-1.49, 4.47, 9.66], [-2.98, 2.98, 11.18], [-1.47, 4.45, 12.64], [-2.96, 2.97, 14.19], [-1.5, 4.48, 15.55], [-2.76, 3.34, 17.16], [-1.49, 7.44, 6.82], [-2.98, 8.93, 8.16], [-1.49, 7.44, 9.66], [-2.98, 5.96, 11.18], [-1.46, 7.43, 12.66], [-2.99, 5.97, 14.14], [-1.45, 7.41, 15.67], [-3.23, 6.24, 17.17], [-4.47, 4.46, 6.82], [-0.0, 2.97, 8.16], [-4.47, 4.47, 9.66], [-2.98, 8.94, 11.18], [-4.45, 4.46, 12.63], [0.04, -0.02, 14.11], [-4.46, 4.48, 15.63], [3.04, 5.91, 16.91], [1.49, 4.46, 6.82], [-0.0, 5.95, 8.16], [1.49, 4.47, 9.66], [-0.0, 2.98, 11.18], [1.51, 4.44, 12.63], [0.02, 2.9, 14.11], [1.46, 4.44, 15.53], [-0.08, 2.89, 17.0], [-1.49, 1.48, 6.82], [-2.98, 2.97, 8.16], [-1.49, 1.49, 9.66], [-0.0, 5.96, 11.18], [-1.48, 1.48, 12.65], [0.01, 5.95, 14.17], [-1.53, 1.44, 15.64], [-0.18, 5.61, 17.28], [-3.83, 2.29, 28.93], [-3.08, 7.5, 27.9], [-5.31, 3.03, 25.9], [-1.59, 6.75, 24.86], [-3.09, 7.49, 22.88], [-3.81, 2.31, 21.88], [-1.35, 1.22, 18.34], [-2.99, 7.56, 20.12], [-2.34, 5.27, 28.93], [-4.57, 4.52, 27.9], [-3.83, 6.01, 25.9], [-3.08, 3.78, 24.86], [-4.56, 4.54, 22.87], [-2.36, 5.26, 21.81], [-4.27, 1.79, 18.27], [-0.08, 6.17, 20.07], [-0.85, 0.8, 28.93], [-0.1, 6.01, 27.9], [-2.34, 1.54, 25.9], [1.39, 5.26, 24.86], [-0.11, 6.0, 22.87], [-0.82, 0.8, 21.88], [-2.3, 5.08, 19.08], [-1.5, 2.97, 20.16], [0.64, 3.78, 28.93], [-1.59, 3.03, 27.9], [-0.85, 4.52, 25.9], [-0.1, 2.29, 24.86], [-1.58, 3.05, 22.9], [0.65, 3.77, 21.8], [0.79, 3.92, 19.02], [-4.75, 4.28, 19.49]], "largest_force_eV_per_A": 0.039}, "notes_on_the_results": {"warnings": ["The joined cell has rearranged, moving an atom of As in NbAs by 2.4 Å, and another search could end elsewhere.", "The crystals have begun to react or mix, and the values include that. These atoms have lost at least half of their shortest bonds to their own crystal, and are bonded to the other: 2 As of NbAs (from Nb to V).", "Alone, the slab of NbAs has rearranged, moving an atom of Nb by 2.1 Å. Its bare levels are that slab's, and the work is measured against it.", "The new slab is one more start, and not a search of the face's reconstructions, and the second joined cell is one more placing. A lower joined cell would have a higher work, and could have another line-up and dipole. The comparison with measurements had each search's own bare slabs and joined cell, so it doesn't test a work that is found this way."]}, "run_times": ["structure search with the learned potential PET-MAD and D3 (72 atoms): 94 s on 16 vCPUs (AMD EPYC).", "r²SCAN+rVV10 relaxation of a slab in our DFT code, 3 runs (32 to 72 atoms): 44 to 539 s each on 16 vCPUs (AMD EPYC, Intel Xeon).", "r²SCAN+rVV10 single point of a slab in our DFT code, 3 runs (32 to 72 atoms): 22 to 203 s each on 16 vCPUs (AMD EPYC, Intel Xeon).", "r²SCAN+rVV10 single point of a slab in our DFT code, 2 runs (72 atoms): 106 to 138 s each on 16 vCPUs (AMD EPYC).", "r²SCAN+rVV10 single point of a slab in our DFT code, 3 runs (32 to 40 atoms): 31 to 85 s each on 8 vCPUs (AMD EPYC, Intel Xeon).", "r²SCAN+rVV10 relaxation of a slab in our DFT code (32 atoms): 146 s on 8 vCPUs (Intel Xeon).", "search of a film's placings with the learned potential PET-MAD and D3 (72 atoms): 44 s on 16 vCPUs (Intel Xeon).", "r²SCAN+rVV10 relaxation of a slab in our DFT code (72 atoms): 520 s on 16 vCPUs (AMD EPYC)."]}